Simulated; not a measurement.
{"formula": "ScTi3", "space_group": "P6_3/mmc", "property": "electric field gradients and quadrupole couplings", "method": {"name": "r²SCAN", "program": "dft", "known_error": "In our tests on 74 crystals, none a known magnet or with a U, 83 quadrupole couplings lay typically 10% from the measured ones, but small ones can be far off, and in four salts with nearly degenerate d orbitals Fe's Mössbauer splittings were mostly 1.6 to 3 times too large."}, "notes": ["The gradients are for atoms at rest. Vzz is the tensor's principal value of largest size. A coupling is the size of eQVzz/h, for the isotope's tabulated quadrupole moment Q (Stone, IAEA, INDC(NDS)-0833, 2021).", "The gradients are those of the magnetic state, whose order, uneven filling of the orbitals or slight distortion can give a site a gradient or an asymmetry that the structure's symmetry forbids. Where it makes a site's atoms differ, the largest is given. An NQR line leaves out the hyperfine field of that order, which would split it."], "caution": "Some of these results are doubtful; see the notes after them.", "values": {"sites": {"Sc": {"Vzz_1e21_V_per_m2": 2.46, "asymmetry": 0.02, "Vzz_axis": "along c", "isotope": "45Sc", "quadrupole_coupling_size_MHz": 13.1, "highest_NQR_line_MHz": 2.8}, "Ti": {"Vzz_1e21_V_per_m2": 2.37, "asymmetry": 0.3, "isotope": "49Ti", "quadrupole_coupling_size_MHz": 14.2, "highest_NQR_line_MHz": 3.01}}}, "structure": {"cell": {"a": 6.077, "c": 4.713}, "sites": [["Sc", "2c", "1/3", "2/3", 0.25], ["Ti", "6h", 0.8391, 0.6782, 0.25]], "relaxed_in": "r²SCAN", "starting_structure": "a calculated one from the Open Quantum Materials Database"}, "ground_state": {"method": "r²SCAN", "program": "dft", "energy_above_hull_meV_per_atom": 75, "magnetic_order": "ferrimagnetic", "kind_of_order_is_decided_in_this_method": false}, "notes_on_the_results": {"notes": ["At Ti, a coarser mesh of k-points may change the gradient by up to a quarter, or by 0.04 × 10²¹ V/m² where it is small.", "The remaining notes are on the crystal's structure and ground state.", "The magnetic order is undecided, since the lowest states are too close to rank with confidence. DFT often gives a metal weak moments that the real one lacks, so this one's may not be real."]}, "run_times": {"this_property": ["r²SCAN single point with electric field gradients, 2 runs (8 atoms, spin-polarised): 75 s (1,694 k-points) and 2.2 min (3,332 k-points) on 16 vCPUs (AMD EPYC)."]}}